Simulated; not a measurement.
{"formula": "Sr6YAl(BO3)6", "space_group": "R-3", "property": "point defect", "of": {"defect": "Ho on Y's site"}, "method": {"name": "r²SCAN supercell at one k-point, searched from several starting structures in PBEsol, corrected for its size, and set against HSE06's band edges, with the 4f electrons of Ho held in the core, as many as Ho³⁺ has", "program": "VASP 6.6.1, with our DFT code for the band edges and the permittivity, and pydefect 0.10.1 for the correction", "known_error": "This sort of defect wasn't checked systematically, but donors' levels deeper than 0.1 eV were 0.4 eV from measured ones on average, and anion vacancies' 0.6 eV; any level at which the 4f shell of Ho gains or loses an electron is missing, and so is any charge that needs one; formation energies were 0.5 eV off for Schottky and Frenkel pairs, nearly all in halides, and a like calculation of neutral oxygen vacancies was 0.8 eV off."}, "notes": ["Charges from +2 to −2 were calculated, in a supercell of 128 atoms whose images lie 12.2 Å apart. There, at one mean-value k-point, away from Γ, VASP relaxed 16 defect structures with PBEsol, and then, with r²SCAN, the best at each charge that the defect held. A relaxation stops, often at its first step in the second functional, once it is predicted to gain under 4 meV more in the first or 8 meV in the second, and that gain is counted. One that runs out of steps may have up to 50 meV left. The size correction (after Kumagai and Oba) uses a static permittivity of 10.1 to 10.4 by axis.", "The 4f electrons of Ho are held in the core, so any band edge, level or trapping that they would bring is left out.", "O₂ is taken as no richer than at 1000 K and 1 bar, and all else is at 0 K.", "An electron that might trap itself beside it wasn't sought. Only the nearest neighbours are listed, so longer bonds may be left out. HSE06 often makes so wide a gap too narrow, by a few tenths of an eV or, in the widest, by over 2 eV, so levels may lie further from one edge or both than is given, and one just inside the true gap may be missed. The edges' error also passes into the formation energies of charged states, and of those with a shallow or localised carrier.", "The remaining notes are on the crystal's structure and ground state.", "The gap in r²SCAN is typically 20 to 30% too narrow, by our tests."], "caution": "Some of these results are doubtful; see the notes after them.", "structure": {"cell": {"a": 12.164, "c": 9.089}, "sites": [["Sr", "18f", 0.042, 0.4725, 0.3045], ["Y", "3a", 0, 0, 0], ["Al", "3b", 0, 0, 0.5], ["B", "18f", 0.0573, 0.1901, 0.244], ["O", "18f", 0.0088, 0.2633, 0.195], ["O", "18f", 0.0312, 0.8701, 0.151], ["O", "18f", 0.0413, 0.1494, 0.3884]], "relaxed_in": "r²SCAN", "starting_structure": "a calculated one from the Materials Cloud three-dimensional crystals database, as copied in the data set Massive Atomic Diversity"}, "values": {"host_band_gap_eV": 6.82, "stable_charges": [0], "further_charges_may_be_stable": true, "transition_levels": [], "formation_energy_with_fermi_level_at_valence_band_top_eV": {"0": -0.55}, "formation_energy_with_fermi_level_in_mid_gap_eV": -0.55, "growth_for_these_energies": {"favours_the_defect": "most", "chemical_potentials_from_elements_at_0_K_eV": {"Ho": -8.59, "Y": -9.04}, "in_equilibrium_with": ["solid Sr₃(BO₃)₂ from the Materials Project", "solid SrAlB₃O₇ (structure by analogy)", "solid Ho₃Al₅O₁₂ from the Materials Project", "solid HoBO₃ from the Materials Project"]}}, "ground_state": {"method": "r²SCAN", "program": "our DFT code", "energy_above_hull_meV_per_atom": 0, "magnetic_order": "none"}, "notes_on_the_results": {"notes": ["Its formation energy is below zero at every Fermi level, so either the crystal takes up this defect in bulk, or a competing phase that would limit it isn't listed.", "Aligned by the mean electrostatic potential, HSE06's valence-band top lies 0.85 eV below r²SCAN's, and its conduction-band bottom 0.22 eV above r²SCAN's, whose gap is 5.75 eV with the supercell's settings. Unless it is said below, a deep level stays put while those edges move, so its depth changes by that edge's shift.", "At a charge of 0, it has 6 O at 2.25 Å, where Y had 6 O at 2.26 Å. At a charge of −2, it has 6 O at 2.17 to 2.37 Å, where Y had 6 O at 2.26 Å. At a charge of +1 the defect has the localised hole. It is shared by two O, which close from 2.39 to 2.22 Å and hold 59% and 29% of its orbital.", "The following capture's numbers are only for information, and aren't settled, since the energy of one of its two charges isn't. At a charge of +1 the defect can capture an electron from the conduction-band bottom, which frees 5.83 eV. The atoms then move, by 3.1 amu^½ Å in mass-weighted distance, and give 1.32 eV to phonons, so the emission peaks at 4.51 eV. Of that relaxation, 0.39 eV is the correction for the cell's size, mostly for the ions' polarisation beyond it. The motion and its forces are only those within the cell. By the forces that set off that motion, the phonons' mean energy is 81 meV, and so the Huang–Rhys factor is 16. That makes the band 0.77 eV wide at half its height in the cold, and 0.80 eV at 300 K. The two states' parabolas cross 3.8 eV up, which is the classical barrier to capture without light. Any error in HSE06's gap passes into these energies.", "At a charge of −2, but for the move of the conduction-band bottom to HSE06's, electrons are bound hardly more deeply than in the perfect crystal, if at all, and may lie on the host. So that charge isn't counted. A hole traps itself beside it by 0.99 eV, and in the perfect crystal by 0.98 eV, so the defect hardly binds it, and the energy and levels at a charge of +1 aren't counted. Whether a charge more negative than 0 is stable isn't known, since that turns on an energy that this method can't give.", "These numbers aren't settled, and are only for information. With the Fermi level at the valence-band top, the formation energy came out at −1.53 eV at a charge of +1, 5.86 eV at −1 and 11.82 eV at −2. A localised carrier's energy is from an orbital of the distorted cell without it, and moves with its band edge from r²SCAN to HSE06. Counted from the valence-band top, the runs put the level (+1/0) at 0.99 eV and the level (0/−2) at 6.18 eV."]}, "run_times": {"this_property": ["Our DFT code, r²SCAN single point (32 atoms, 3×3×3 k-mesh): 13 s on 4 vCPUs (AMD EPYC).", "Our DFT code, HSE06 single point with band energies (32 atoms, 3×3×3 k-mesh, bands at 1 k-point): 1.7 min on 16 vCPUs (Intel Xeon).", "Our DFT code, r²SCAN single point with band energies (32 atoms, 4×4×4 k-mesh, bands at 4 k-points): 12 s on 16 vCPUs (Intel Xeon).", "Our DFT code, r²SCAN DFPT Γ-point phonons, permittivity and Born charges with their ground state (32 atoms, 3×3×3 k-mesh, further k-points of its own for the field's response): 59 s on 16 vCPUs (AMD EPYC).", "pydefect, finite-size charge corrections, 18 runs: 2 to 4 s each on 4 vCPUs, summing to 49 s.", "Its runs, timed or not, include those on the perfect crystal, and any on an element, but not those behind its hull of competing phases."]}}